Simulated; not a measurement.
{"series": "A free film of a compound in the phase polar orthorhombic (Pca2₁) with (001) faces, 8 layers of cations thick, with its lattice free, bare", "what_changes": "the compound", "about": "These values are gathered from the members' own records, and the series may have further members that aren't given here. A pair of members is compared in the methods that have both. The methods disagree on it if two put it in opposite orders, each by more than any stated margin, and it's otherwise too close to tell if one is within that margin. Signs are counted likewise. A percentage is null where the mean size is within the margin. Agreement between methods doesn't show that they're right.", "quantities": [{"quantity": "the film's energy over the compound's usual crystal, in meV per cation", "methods_and_checks": ["Single points, in VASP unless another code is named, on r²SCAN+rVV10 structures that the learned potential PET-MAD searched, at 0 K with static nuclei. One-shot HSE06 is HSE06's energy and levels on r²SCAN+rVV10's orbitals, without self-consistency. r²SCAN+rVV10's bare surface energies, as means over Wulff shapes, against 17 measured on oxides, nearly all by calorimetry on powders: 28% off on average (our mark is 25%), and 7 are too large in size; the changes between them are 79% off (mark 50%), and 37 of 49 go the right way. This missed our marks. The measurements disagree too: monoclinic ZrO2 has 3.45 J/m² by its heat of solution (Radha et al., 2009), and 1.93 by that of adsorbing water (Drazin and Castro, 2015). r²SCAN+rVV10's shifts of the outer atoms, against 18 from diffraction on TiO2, Al2O3, MgO and ZnO: 64% off on average (our mark is 40%), and 12 are too large in size; 16 of 18 have the right sign. This missed our marks. A search with twice the effort, from another seed, found a lower form, by over 0.02 J/m², in 0 of 40 bare films that keep their phase. The largest gain was 0.00 J/m², or 0% of their mean surface energy. The records give the forms so found, but a film with no such start may have missed as much."], "members": [{"member": "HfO2", "note": "It has left its phase, as it was cut. DFT relaxed no start in that phase.", "r²SCAN+rVV10": 388.8, "r²SCAN": 336.0, "PBEsol": 322.7, "LDA": 373.8, "one-shot HSE06": 300.7, "HSE06": 299.7}, {"member": "ZrO2", "note": "It has left its phase, as it was cut. DFT relaxed no start in that phase.", "r²SCAN+rVV10": 350.9, "r²SCAN": 302.4, "PBEsol": 293.9, "LDA": 346.8, "one-shot HSE06": 274.6, "HSE06": 275.1}, {"member": "Hf0.5Zr0.5O2", "note": "It has left its phase, as it was cut. DFT relaxed no start in that phase.", "r²SCAN+rVV10": 322.1, "r²SCAN": 273.2, "PBEsol": 255.8, "LDA": 308.6, "one-shot HSE06": 241.3, "HSE06": 240.6}], "agreement": {"margin": 3.0, "all methods": {"on_each_member's_sign": {"agree": 3, "disagree": 0}, "on_each_pair's_order": {"agree": 3, "disagree": 0}}, "r²SCAN against r²SCAN+rVV10": {"on_each_member's_sign": {"agree": 3, "disagree": 0}, "on_each_pair's_order": {"agree": 3, "disagree": 0}, "mean_difference": -50.1, "mean_absolute_difference_as_percent_of_the_mean_size": 14.1, "mean_absolute_difference_in_changes_between_members_as_percent_of_their_mean_size": 6.4}, "PBEsol against r²SCAN+rVV10": {"on_each_member's_sign": {"agree": 3, "disagree": 0}, "on_each_pair's_order": {"agree": 3, "disagree": 0}, "mean_difference": -63.1, "mean_absolute_difference_as_percent_of_the_mean_size": 17.8, "mean_absolute_difference_in_changes_between_members_as_percent_of_their_mean_size": 13.9}, "LDA against r²SCAN+rVV10": {"on_each_member's_sign": {"agree": 3, "disagree": 0}, "on_each_pair's_order": {"agree": 3, "disagree": 0}, "mean_difference": -10.9, "mean_absolute_difference_as_percent_of_the_mean_size": 3.1, "mean_absolute_difference_in_changes_between_members_as_percent_of_their_mean_size": 16.3}, "one-shot HSE06 against r²SCAN+rVV10": {"on_each_member's_sign": {"agree": 3, "disagree": 0}, "on_each_pair's_order": {"agree": 3, "disagree": 0}, "mean_difference": -81.7, "mean_absolute_difference_as_percent_of_the_mean_size": 23.1, "mean_absolute_difference_in_changes_between_members_as_percent_of_their_mean_size": 17.7}, "HSE06 against r²SCAN+rVV10": {"on_each_member's_sign": {"agree": 3, "disagree": 0}, "on_each_pair's_order": {"agree": 3, "disagree": 0}, "mean_difference": -82.1, "mean_absolute_difference_as_percent_of_the_mean_size": 23.2, "mean_absolute_difference_in_changes_between_members_as_percent_of_their_mean_size": 19.9}}}, {"quantity": "the film's gap, in eV", "methods_and_checks": ["Single points, in VASP unless another code is named, on r²SCAN+rVV10 structures that the learned potential PET-MAD searched, at 0 K with static nuclei. One-shot HSE06 is HSE06's energy and levels on r²SCAN+rVV10's orbitals, without self-consistency. The crystals' ionisation energies in HSE06, one-shot or self-consistent, against 9 from photoemission on oxides and GaN: 7% off on average (our mark is 10%), and 3 are too large in size; the changes between them are 71% off (mark 50%), and 24 of 27 go the right way. This missed our marks. A search with twice the effort, from another seed, found a lower form, by over 0.02 J/m², in 0 of 40 bare films that keep their phase. The largest gain was 0.00 J/m², or 0% of their mean surface energy. The records give the forms so found, but a film with no such start may have missed as much. One-shot gaps are wider than self-consistent ones by 10% in TiO2, 32% in CeO2, and within 5% of them in our other compounds that had both."], "members": [{"member": "HfO2", "note": "It has left its phase, as it was cut. DFT relaxed no start in that phase.", "r²SCAN+rVV10": 4.46, "one-shot HSE06": 5.69, "HSE06": 5.56}, {"member": "ZrO2", "note": "It has left its phase, as it was cut. DFT relaxed no start in that phase.", "r²SCAN+rVV10": 4.21, "one-shot HSE06": 5.42, "HSE06": 5.31}, {"member": "Hf0.5Zr0.5O2", "note": "It has left its phase, as it was cut. DFT relaxed no start in that phase.", "r²SCAN+rVV10": 4.76, "one-shot HSE06": 6.03, "HSE06": 5.91}], "agreement": {"margin": 0.05, "all methods": {"on_each_member's_sign": {"agree": 3, "disagree": 0}, "on_each_pair's_order": {"agree": 3, "disagree": 0}}, "one-shot HSE06 against r²SCAN+rVV10": {"on_each_member's_sign": {"agree": 3, "disagree": 0}, "on_each_pair's_order": {"agree": 3, "disagree": 0}, "mean_difference": 1.24, "mean_absolute_difference_as_percent_of_the_mean_size": 27.6, "mean_absolute_difference_in_changes_between_members_as_percent_of_their_mean_size": 10.9}, "HSE06 against r²SCAN+rVV10": {"on_each_member's_sign": {"agree": 3, "disagree": 0}, "on_each_pair's_order": {"agree": 3, "disagree": 0}, "mean_difference": 1.12, "mean_absolute_difference_as_percent_of_the_mean_size": 24.9, "mean_absolute_difference_in_changes_between_members_as_percent_of_their_mean_size": 9.1}}}, {"quantity": "the mean strain of the free lattice, in per cent", "methods_and_checks": ["Single points, in VASP unless another code is named, on r²SCAN+rVV10 structures that the learned potential PET-MAD searched, at 0 K with static nuclei. One-shot HSE06 is HSE06's energy and levels on r²SCAN+rVV10's orbitals, without self-consistency. It hasn't been checked against measurements. A search with twice the effort, from another seed, found a lower form, by over 0.02 J/m², in 0 of 40 bare films that keep their phase. The largest gain was 0.00 J/m², or 0% of their mean surface energy. The records give the forms so found, but a film with no such start may have missed as much."], "members": [{"member": "HfO2", "note": "It has left its phase, as it was cut. DFT relaxed no start in that phase.", "r²SCAN+rVV10": -0.55}, {"member": "ZrO2", "note": "It has left its phase, as it was cut. DFT relaxed no start in that phase.", "r²SCAN+rVV10": -0.74}, {"member": "Hf0.5Zr0.5O2", "note": "It has left its phase, as it was cut. DFT relaxed no start in that phase.", "r²SCAN+rVV10": -0.22}]}, {"quantity": "the vacuum's level beside the polarisation's negative face, over that beside its positive one, in eV", "methods_and_checks": ["Single points, in VASP unless another code is named, on r²SCAN+rVV10 structures that the learned potential PET-MAD searched, at 0 K with static nuclei. One-shot HSE06 is HSE06's energy and levels on r²SCAN+rVV10's orbitals, without self-consistency. It hasn't been checked against measurements. A search with twice the effort, from another seed, found a lower form, by over 0.02 J/m², in 0 of 40 bare films that keep their phase. The largest gain was 0.00 J/m², or 0% of their mean surface energy. The records give the forms so found, but a film with no such start may have missed as much."], "members": [{"member": "HfO2", "note": "It has left its phase, as it was cut. DFT relaxed no start in that phase.", "r²SCAN+rVV10": 0.0, "r²SCAN": 0.0, "PBEsol": 0.0, "LDA": 0.0}, {"member": "ZrO2", "note": "It has left its phase, as it was cut. DFT relaxed no start in that phase.", "r²SCAN+rVV10": 0.0, "r²SCAN": 0.0, "PBEsol": 0.0, "LDA": 0.0}, {"member": "Hf0.5Zr0.5O2", "note": "It has left its phase, as it was cut. DFT relaxed no start in that phase.", "r²SCAN+rVV10": -0.01, "r²SCAN": -0.01, "PBEsol": -0.01, "LDA": -0.01}], "agreement": {"margin": 0.05, "all methods": {"on_each_member's_sign": {"agree": 0, "disagree": 0, "too_close_to_tell": 3}, "on_each_pair's_order": {"agree": 0, "disagree": 0, "too_close_to_tell": 3}}, "r²SCAN against r²SCAN+rVV10": {"on_each_member's_sign": {"agree": 0, "disagree": 0, "too_close_to_tell": 3}, "on_each_pair's_order": {"agree": 0, "disagree": 0, "too_close_to_tell": 3}, "mean_difference": 0.0, "mean_absolute_difference_as_percent_of_the_mean_size": null, "mean_absolute_difference_in_changes_between_members_as_percent_of_their_mean_size": null}, "PBEsol against r²SCAN+rVV10": {"on_each_member's_sign": {"agree": 0, "disagree": 0, "too_close_to_tell": 3}, "on_each_pair's_order": {"agree": 0, "disagree": 0, "too_close_to_tell": 3}, "mean_difference": 0.0, "mean_absolute_difference_as_percent_of_the_mean_size": null, "mean_absolute_difference_in_changes_between_members_as_percent_of_their_mean_size": null}, "LDA against r²SCAN+rVV10": {"on_each_member's_sign": {"agree": 0, "disagree": 0, "too_close_to_tell": 3}, "on_each_pair's_order": {"agree": 0, "disagree": 0, "too_close_to_tell": 3}, "mean_difference": 0.0, "mean_absolute_difference_as_percent_of_the_mean_size": null, "mean_absolute_difference_in_changes_between_members_as_percent_of_their_mean_size": null}}}]}